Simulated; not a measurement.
{"formula": "Y3MnO7", "space_group": "C222_1", "property": "band gap and magnetic moments under pressure", "method": {"name": "r²SCAN+U (U = 1.7 eV on Mn), from cells of slightly less and more volume with the shape and atoms relaxed, at 0 K", "program": "dft", "known_error": "In our tests of r²SCAN on nine mostly stiff crystals without moments, the gap's dE/d ln V was on average 1.0 eV from the measured one and its dE/dP 7 meV per GPa, though a soft crystal's error per GPa can be many times that, and those tests say nothing of a magnet's slopes."}, "notes": ["The remaining notes are on the crystal's structure and ground state.", "In our tests on oxides, the gap in r²SCAN with a U missed measured ones by 0.5 eV on average, and was about as often too wide as too narrow.", "r²SCAN+U can choose the wrong magnetic order, or give one to a crystal that really has none."], "caution": "Some of these results are doubtful; see the notes after them.", "values": {"gap_slope_with_pressure_meV_per_GPa": -2.8, "gap_slope_with_log_volume_eV": 0.43, "least_direct_gap_slope_with_log_volume_eV": 1.01, "log_moment_slope_with_log_volume": 0.28, "hydrostatic_bulk_modulus_GPa": 155}, "structure": {"cell": {"a": 7.492, "b": 10.093, "c": 7.325}, "sites": [["Y", "4a", 0.0325, 0, 0], ["Y", "8c", 0.2286, 0.2727, 0.7555], ["Mn", "4a", 0.488, 0, 0], ["O", "4b", 0, 0.1347, 0.25], ["O", "4b", 0, 0.5637, 0.25], ["O", "4b", 0, 0.8623, 0.25], ["O", "8c", 0.1897, 0.3884, 0.0324], ["O", "8c", 0.1991, 0.3751, 0.4752]], "relaxed_in": "r²SCAN+U (U = 1.7 eV on Mn)", "starting_structure": "a calculated one from the Alexandria database"}, "ground_state": {"method": "r²SCAN+U", "program": "dft", "energy_above_hull_meV_per_atom": 83, "band_gap_eV": 0.42, "magnetic_order": "ferromagnetic", "kind_of_order_is_decided_in_this_method": false}, "notes_on_the_results": {"notes": ["With 2% less and more volume (steps of 0.02 in ln V), and the shape and atoms relaxed, in the same magnetic order, the pressure changes by +3.27 and −2.95 GPa, which is a bulk modulus of 155 GPa. Each 1% of volume changes a by 0.39%, b by 0.37% and c by 0.23%.", "The r²SCAN+U gap changes by −11 meV when squeezed and by +6 meV when stretched, so dE/d ln V is 0.43 eV and dE/dP is −2.8 meV per GPa. The two sides differ, so that slope is rough.", "The least direct gap changes by −23 meV when squeezed and by +17 meV when stretched, so its dE/d ln V is 1.01 eV and its dE/dP is −6.5 meV per GPa.", "The integral of the spin density's size, which is 0.40 μB per atom, changes by −0.56% when squeezed and by +0.58% when stretched, so d ln m/d ln V is 0.28. The net moment doesn't change.", "A slope of under 1 eV in the volume is within the method's error, so even its sign is unsure.", "The remaining notes are on the crystal's structure and ground state.", "The magnetic order is undecided, since the lowest states are too close to rank with confidence.", "The gap depends on the order: in r²SCAN+U and on the same k-points, another state, with opposed spins and no net moment, has a gap that is 0.22 eV wider."]}, "run_times": {"this_property": ["r²SCAN+U relaxation in a fixed cell, 6 runs (22 atoms, 144 k-points, spin-polarised): from 38 s (4 steps) to 77 s (8 steps) on 16 vCPUs (AMD EPYC), summing to 6.0 min.", "r²SCAN+U single point with band energies, 3 runs (22 atoms, 144 k-points, spin-polarised): from 31 s to 36 s (both of those: bands at 38 k-points) on 16 vCPUs (AMD EPYC), summing to 1.7 min.", "Together these used 2.0 vCPU-hours."]}}